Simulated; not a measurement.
{"formula": "BaCu8As4", "space_group": "I4/m", "property": "relaxed structure and formation energy", "method": {"name": "r²SCAN", "program": "dft", "known_error": "On compounds other than oxides and halides in our tests, it missed measured formation enthalpies by 0.06 eV per atom and volumes by 1.6% on average. Its competing phases and elements may have used any of our builds. Put on one zero, their energies agreed within 0.13 meV per atom in nine of ten, but about one magnetic run in fifty ended in another state."}, "notes": ["A learned potential took the relaxation's first steps, and DFT finished it. No distortion of lower symmetry was looked for, except any that an order of spins or orbitals brings, so the crystal may be unstable against one.", "The hull is built from a list of measured and predicted phases of these elements, in the same method. Most of those were relaxed by a learned potential and then loosely by DFT, which in a few left the potential's cell as it was.", "In our tests the cohesive energies of 22 transition metals missed by 0.4 eV per atom on average, and a compound carries its elements' errors in proportion.", "The states at the Fermi level are averaged over about 0.1 eV.", "A label such as Cu1 counts that element's sites, in the structure's order.", "The formation energy is relative to bcc Ba, fcc Cu and black As (not its usual form).", "Our list of phases has no other structure of this formula, so none was compared."], "values": {"formation_energy_eV_per_atom": -0.274, "energy_above_hull_meV_per_atom": 0, "cohesive_energy_eV_per_atom": 3.71, "band_gap_eV": 0.0, "states_at_fermi_level_per_eV_per_atom": 0.29, "unenhanced_sommerfeld_coefficient_mJ_per_K2_per_mol_of_atoms": 0.69, "density_g_per_cm3": 7.33, "volume_Å3_per_atom": 16.48, "magnetic_order": "none", "dimensions_of_bonding": 3, "is_polar": false, "nearest_neighbours_Å": {"Cu–As": 2.4, "Ba–As": 3.43}, "neighbours": {"Ba": "8 As at 3.43 Å [BaAs₈ cube]", "Cu1": "3 As (1 at 2.41 and 2 at 2.49 Å) and 8 Cu at 2.46 to 2.71 Å", "Cu2": "4 As (1 at 2.40, 1 at 2.54 and 2 at 2.58 Å) and 5 Cu (1 at 2.46, 2 at 2.69 and 2 at 2.70 Å) [CuAs₄ tetrahedron, angles 99 to 115°]", "As": "7 Cu at 2.40 to 2.58 Å and 2 Ba at 3.43 Å"}, "shortest_distances_of_other_pairs_Å": {"Ba–Cu": 3.92, "Ba–Ba": 3.93}, "lowest_mixture_of_other_formulas": [{"formula": "BaCu9As5", "space_group": "P6_3/mmc", "share_of_atoms": 0.577, "formation_energy_eV_per_atom": -0.226, "structure_is_by_analogy": true}, {"formula": "BaCu5As3", "space_group": "Cmcm", "share_of_atoms": 0.346, "formation_energy_eV_per_atom": -0.363, "structure_is_from": "Alexandria"}, {"formula": "Cu", "share_of_atoms": 0.077}], "energy_above_that_mixture_meV_per_atom": -19}, "measured": ["Measured at an unlisted temperature: a = 10.455 Å and c = 3.969 Å (Pilchowski et al., Zeitschrift für anorganische und allgemeine Chemie 588, 109, 1990; COD 1541132). The relaxed volume is 1.3% smaller. In the measured cell, the relaxed fractional coordinates put every atom within 0.05 Å of its measured place.", "Measured: volume 16.69 Å³/atom (diffraction)."], "structure": {"cell": {"a": 10.443, "c": 3.928}, "sites": [["Ba", "2a", 0, 0, 0], ["Cu", "8h", 0.0159, 0.3746, 0], ["Cu", "8h", 0.2156, 0.6693, 0], ["As", "8h", 0.241, 0.427, 0]], "relaxed_in": "r²SCAN", "before_relaxation": {"source": "a measured one from the Crystallography Open Database", "space_group": "I4/m", "cell": {"a": 10.455, "c": 3.969}, "sites": [["Ba", "2a", 0, 0, 0], ["Cu", "8h", 0.0179, 0.3712, 0], ["Cu", "8h", 0.215, 0.672, 0], ["As", "8h", 0.242, 0.4289, 0]]}}, "notes_on_the_results": {"notes": ["Through its 8 As, Ba shares faces with 2 Ba, edges with 16 Cu, and corners with 24 Cu. Through its 3 As, Cu1 shares edges with 1 Ba and 3 Cu, and corners with 4 Ba and 12 Cu (Cu–As–Cu 67 to 133°). Through its 4 As, Cu2 shares edges with 3 Ba and 5 Cu, and corners with 2 Ba and 14 Cu (Cu–As–Cu 97 to 163°).", "The relaxed crystal is itself among the listed phases, one from the Materials Project, and the Materials Project or the COD lists a sample in its space group.", "No lower state came from starting with parallel spins."]}, "run_times": {"relaxation_and_ground_state": ["r²SCAN single point, 4 runs (13 atoms): from 9 s (160 k-points, light settings) to 26 s (160 k-points, spin-polarised, light settings) on 4 vCPUs (AMD EPYC), summing to 67 s.", "r²SCAN single point (13 atoms, 648 k-points): 13 s on 16 vCPUs (AMD EPYC).", "r²SCAN relaxation (13 atoms, 180 k-points, 5 steps): 13 s on 16 vCPUs (AMD EPYC).", "r²SCAN single point with band energies (13 atoms, 320 k-points, bands at 166 k-points): 20 s on 16 vCPUs (AMD EPYC).", "Together these used 17 vCPU-minutes."]}}